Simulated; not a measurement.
{"formula": "Hf5Ru4Zn", "space_group": "P4/mmm", "property": "Bader charges", "method": {"name": "r²SCAN, with Bader's analysis of the density", "program": "our DFT code", "known_error": "In our tests on over 100 crystals, our DFT code's and VASP's mean charges of an element differed by 0.01 e in the median, and by about 0.3 e at most, in perchlorates, where our DFT code's match a calculation with all the electrons."}, "notes": ["Sites are numbered by element in the order of the structure's list, and are given only where an element's atoms differ by 0.05 e or more.", "A Bader charge is not an oxidation state: in a salt it's usually smaller, and in an alloy it also counts how the atoms share the space.", "Our own script averages the atoms' charges, and gives any maximum of the density on a bond between two like atoms of a non-metal or metalloid to those atoms.", "Electrons between the atoms, as in an electride, count as an atom's unless the density has a maximum there.", "The values leave out spin–orbit coupling."], "structure": {"cell": {"a": 3.233, "c": 16.283}, "sites": [["Hf", "1a", 0, 0, 0], ["Hf", "2g", 0, 0, 0.1983], ["Hf", "2g", 0, 0, 0.3965], ["Ru", "2h", 0.5, 0.5, 0.0992], ["Ru", "2h", 0.5, 0.5, 0.2984], ["Zn", "1d", 0.5, 0.5, 0.5]], "relaxed_in": "r²SCAN", "starting_structure": "a calculated one from the Alexandria database"}, "values": {"mean_charges_e": {"Hf": 1.51, "Ru": -1.62, "Zn": -1.06}, "charges_of_unlike_sites_e": {"Hf1": 1.57, "Hf2": 1.57, "Hf3": 1.41, "Ru1": -1.59, "Ru2": -1.66}, "mean_basin_volumes_Å3": {"Hf": 13.4, "Ru": 21.2, "Zn": 18.4}}, "ground_state": {"method": "r²SCAN", "program": "our DFT code", "energy_above_hull_meV_per_atom": 8, "magnetic_order": "none"}, "run_times": {"this_property": ["Our DFT code, r²SCAN single point with Bader charges (10 atoms, 484 k-points): 28 s on 4 vCPUs (AMD EPYC)."]}}